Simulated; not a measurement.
{"formula": "Li6TlNbO6", "space_group": "R-3m", "property": "relaxed structure and formation energy", "method": {"name": "r²SCAN", "program": "our DFT code", "known_error": "On oxides and halides in our tests, it missed measured formation enthalpies by 0.07 eV per atom and volumes by 1% on average. Its competing phases and elements may have used any of our builds. Put on one zero, their energies agreed within 0.13 meV per atom in nine of ten, but about one magnetic run in fifty ended in another state."}, "notes": ["A learned potential took the relaxation's first steps, and DFT finished it. No distortion of lower symmetry was looked for, except any that an order of spins or orbitals brings, so the crystal may be unstable against one.", "The values with spin–orbit coupling rest on a further run, with no atom moved. All the others leave it out. In our tests on six compounds, our DFT code and VASP differed by 0.01 eV per atom on average in the coupling's effect on the formation energy.", "The hull is built from a list of measured and predicted phases of these elements, in the same method. Most of those were relaxed by a learned potential and then loosely by DFT, which in a few left the potential's cell as it was.", "In our tests the cohesive energies of 22 transition metals missed by 0.4 eV per atom on average, and a compound carries its elements' errors in proportion.", "Without spin–orbit coupling, which lowers free atoms of Tl, Pb, Bi and Po, the cohesive energy is too high.", "The formation energy is relative to bcc Li, hcp Tl, bcc Nb and O₂ molecules.", "Our list of phases has no other structure of this formula, so none was compared.", "In a wide-gap oxide of Ti, V, Nb, Ta, Mo or W, the gap in r²SCAN is typically 0 to 15% below the measured edge of absorption, by our tests.", "With spin–orbit coupling a gap in r²SCAN is usually too narrow, so it needn't be nearer the real one than the gap without."], "values": {"formation_energy_eV_per_atom": -2.193, "energy_above_hull_meV_per_atom": 26, "cohesive_energy_eV_per_atom": 4.69, "band_gap_eV": 3.91, "gap_is_direct": false, "least_direct_gap_eV": 3.96, "density_g_per_cm3": 5.08, "volume_Å3_per_atom": 10.16, "magnetic_order": "none", "formation_energy_with_spin_orbit_eV_per_atom": -2.182, "band_gap_with_spin_orbit_eV": 3.64, "least_direct_gap_with_spin_orbit_eV": 3.69, "dimensions_of_bonding": 3, "is_polar": false, "nearest_neighbours_Å": {"Li–O": 1.96, "Nb–O": 2.02, "Li–Tl": 2.96}, "neighbours": {"Li": "4 O at 1.96 Å, 5 Li (2 at 2.42, 1 at 2.56 and 2 at 2.84 Å), 1 Nb at 2.84 Å and 2 Tl at 2.96 Å", "Tl": "12 Li at 2.96 Å", "Nb": "6 O at 2.02 Å [NbO₆ octahedron, angles 87 to 93°]", "O": "4 Li at 1.96 Å and 1 Nb at 2.02 Å"}, "shortest_distances_of_other_pairs_Å": {"Tl–Nb": 3.63}, "lowest_mixture_of_other_formulas": [{"formula": "Li8Nb2O9", "space_group": "P-1", "share_of_atoms": 0.679, "formation_energy_eV_per_atom": -2.539, "structure_is_from": "the Materials Project"}, {"formula": "Li2O", "space_group": "Fm-3m", "share_of_atoms": 0.214, "formation_energy_eV_per_atom": -1.982, "structure_is_from": "the Materials Project"}, {"formula": "Tl2O", "space_group": "R-3m", "share_of_atoms": 0.107, "formation_energy_eV_per_atom": -0.664, "structure_is_from": "the Materials Project"}], "energy_above_that_mixture_meV_per_atom": 26}, "structure": {"cell": {"a": 8.24, "c": 7.258}, "sites": [["Li", "18f", 0.3448, 0, 0], ["Tl", "3b", 0, 0, 0.5], ["Nb", "3a", 0, 0, 0], ["O", "18h", 0.1183, 0.8817, 0.1516]], "relaxed_in": "r²SCAN", "before_relaxation": {"source": "a calculated one, made by putting other elements into a structure from the Materials Project or the Crystallography Open Database and relaxing it with the learned potential PET-OMat", "space_group": "R-3m", "cell": {"a": 8.344, "c": 7.323}, "sites": [["Li", "18f", 0.3448, 0, 0], ["Tl", "3b", 0, 0, 0.5], ["Nb", "3a", 0, 0, 0], ["O", "18h", 0.1186, 0.8814, 0.1523]]}}, "notes_on_the_results": {"notes": ["Through its 4 O, Li shares edges with 3 Li and 1 Nb, and corners with 6 Li (Li–O–Li 93 to 135°) and 2 Nb. Through its 6 O, Nb shares edges with 6 Li, and corners with 12 Li. That count leaves out Tl.", "No moments survive from a start with parallel spins.", "The band gap is indirect, from a point near k = (0.28, 0.44, 0.5) to the zone-boundary point k = (0.5, 0, 0.5). The least direct gap lies at the zone-boundary point k = (0.5, 0, 0.5). Here k is in the reciprocal axes of the conventional cell."]}, "run_times": {"relaxation_and_ground_state": ["Our DFT code, r²SCAN single point, 3 runs (14 atoms): from 6 s (54 k-points) to 10 s (80 k-points, spin-polarised) on 4 vCPUs (Intel Xeon), summing to 24 s.", "Our DFT code, r²SCAN relaxation (14 atoms, 80 k-points, 5 steps): 7 s on 4 vCPUs (AMD EPYC 9R45).", "Our DFT code, r²SCAN single point with band energies, 3 runs (14 atoms, 80 k-points): from 6 s (bands at 65 k-points) to 6 s (bands at 15 k-points) on 4 vCPUs, summing to 18 s.", "Our DFT code, r²SCAN+SOC single point with band energies, 2 runs (14 atoms, 54 k-points): 9 s (bands at 9 k-points) and 9 s (with a search for the band edges over many further k-points) on 4 vCPUs.", "Together these used 4.5 vCPU-minutes."]}}